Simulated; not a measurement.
{"formula": "BaVN3", "space_group": "P2_1/m", "property": "band gap", "method": {"name": "HSE06, without phonons or spin–orbit coupling, but for the values that name the coupling", "program": "dft", "known_error": "In our tests on 27 semiconductors to which it gave under 1 eV, HSE06 missed the measured gap by 0.2 eV on average."}, "notes": ["The change that spin–orbit coupling makes to the gap is from HSE06 made self-consistent with it.", "Coordinates of k are in the reciprocal axes of the conventional cell."], "caution": "The crystal's structure or ground state is in some doubt; see the notes after the results.", "structure": {"cell": {"a": 4.131, "b": 5.817, "c": 6.45, "beta": 101.64}, "sites": [["Ba", "2e", 0.3925, 0.25, 0.7208], ["V", "2e", 0.08, 0.25, 0.1726], ["N", "2a", 0, 0, 0], ["N", "2e", 0.4914, 0.25, 0.3094], ["N", "2e", 0.8155, 0.25, 0.3792]], "relaxed_in": "r²SCAN", "starting_structure": "a calculated one from the Alexandria database"}, "values": {"band_gap_eV": 0.38, "gap_type": "indirect", "valence_top_at": "Γ", "conduction_bottom_at": "zone-boundary point k = (0.5, 0, 0)", "least_direct_gap_eV": 0.5, "least_direct_gap_at": "zone-boundary point k = (0.5, 0, 0)", "band_gap_with_spin_orbit_eV": 0.38, "least_direct_gap_with_spin_orbit_eV": 0.5}, "ground_state": {"method": "r²SCAN", "program": "dft", "energy_above_hull_meV_per_atom": 28, "band_gap_eV": 0.0, "magnetic_order": "none"}, "notes_on_the_results": {"notes": ["The remaining notes are on the crystal's structure and ground state.", "The ground state's bands, in r²SCAN, touch or overlap only slightly, and that functional can close a real gap."]}, "run_times": {"this_property": ["HSE06 single point with band energies, 4 runs (10 atoms): from 13 s (72 k-points, bands at 3 k-points) to 17 s (112 k-points, bands at 5 k-points) on 16 vCPUs (AMD EPYC), summing to 59 s.", "HSE06 single point, 2 runs (10 atoms): 11 s (72 k-points) and 13 s (112 k-points) on 16 vCPUs (AMD EPYC).", "r²SCAN+SOC single point with band energies (10 atoms, 180 k-points, with a search for the band edges over many further k-points): 15 s on 16 vCPUs (AMD EPYC).", "HSE06+SOC single point (10 atoms, 72 k-points): 61 s on 16 vCPUs (AMD EPYC).", "HSE06+SOC single point with band energies (10 atoms, 72 k-points, bands at 5 k-points): 95 s on 16 vCPUs (AMD EPYC).", "Together these used 68 vCPU-minutes."]}}